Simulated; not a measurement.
{"material": "amorphous Si₆₇La₃₃ oxynitride with 55% N", "nominal_atomic_percent": {"La": 13.53, "N": 32.45, "O": 26.55, "Si": 27.47}, "how_its_cells_were_made": "The learned potential PET-MAD-S 1.6 cooled 6 melts of about 101 atoms (starting temperature 3500 to 4100 K) at 76 to 90 K/ps, with its pressure corrected to DFT's, to 45% of their starting temperature, and then to 300 K in a few ps. VASP, in r²SCAN+rVV10 without spin, then relaxed each glass's atoms and volume at 0 K. Springs kept the hot anions from pairing. So fast a quench leaves more disorder than a real glass has, and the composition may really crystallise or unmix.", "cell": "Number 1 of 6. One cell's values scatter about the glass's.", "atoms_in_the_cell": {"La": 14, "N": 34, "O": 28, "Si": 29}, "structure": {"method": "A learned potential's quench, last relaxed in r²SCAN+rVV10 by our DFT code.", "cubic_cell_side_angstrom": 11.209, "positions_angstrom": {"La": [[7.95, 1.5, 8.38], [10.61, 4.14, 8.61], [5.09, 1.32, 0.96], [6.77, 9.94, 6.79], [0.56, 1.69, 5.23], [0.2, 6.25, 11.05], [9.39, 2.32, 0.62], [3.65, 0.61, 8.6], [6.9, 2.19, 4.71], [1.15, 10.0, 10.83], [2.77, 7.54, 2.5], [0.01, 6.24, 4.5], [2.3, 8.56, 6.77], [8.33, 5.6, 2.23]], "N": [[8.13, 5.32, 5.11], [4.67, 3.17, 2.75], [6.34, 3.74, 9.24], [4.02, 10.46, 2.33], [10.5, 4.32, 2.86], [9.69, 10.07, 1.93], [1.22, 5.55, 9.03], [5.81, 8.5, 9.14], [0.05, 0.64, 0.59], [9.45, 2.82, 5.13], [2.67, 1.27, 1.2], [8.74, 4.43, 10.81], [3.54, 3.49, 8.02], [9.34, 7.65, 3.32], [6.96, 7.86, 5.12], [10.4, 1.48, 3.02], [1.67, 1.29, 9.85], [5.38, 10.95, 4.69], [3.39, 3.88, 5.26], [6.17, 0.04, 8.93], [2.5, 6.64, 4.59], [7.08, 9.59, 2.86], [8.49, 3.85, 7.52], [3.88, 5.11, 9.81], [6.74, 6.1, 7.6], [10.43, 8.85, 9.92], [2.93, 9.43, 9.06], [5.96, 3.6, 6.51], [0.68, 3.37, 0.54], [5.15, 6.12, 5.3], [7.74, 9.58, 11.08], [3.01, 1.29, 4.04], [6.29, 6.15, 10.53], [9.34, 7.41, 0.7]], "O": [[7.5, 0.63, 1.26], [0.52, 8.23, 1.59], [8.77, 10.34, 8.21], [4.37, 2.27, 10.25], [8.18, 3.07, 2.74], [10.63, 4.93, 6.3], [4.57, 8.63, 6.26], [0.52, 2.17, 7.53], [3.1, 5.97, 7.1], [8.27, 7.51, 9.32], [1.18, 10.78, 2.81], [10.12, 1.82, 9.47], [4.38, 1.57, 6.33], [4.94, 10.04, 10.88], [6.2, 3.87, 0.71], [7.47, 0.83, 6.34], [3.86, 7.6, 10.95], [0.4, 8.54, 4.9], [0.18, 10.83, 8.54], [2.88, 10.79, 6.2], [4.24, 5.58, 1.24], [10.99, 10.98, 5.76], [6.22, 5.53, 2.8], [8.94, 9.53, 5.13], [10.61, 8.78, 7.15], [1.3, 5.7, 1.87], [1.83, 3.47, 3.17], [4.79, 8.38, 3.6]], "Si": [[8.92, 8.36, 10.58], [10.51, 9.48, 5.63], [6.73, 7.03, 9.07], [2.69, 0.3, 2.57], [0.32, 1.23, 8.85], [6.86, 6.19, 5.78], [3.52, 5.63, 5.48], [2.74, 5.09, 8.49], [7.98, 10.3, 1.49], [3.91, 0.4, 5.24], [8.1, 8.61, 4.01], [1.35, 1.8, 0.27], [4.6, 3.61, 9.4], [7.08, 4.56, 10.62], [5.34, 9.96, 3.3], [10.91, 0.14, 2.18], [6.41, 9.98, 10.01], [6.88, 4.36, 7.7], [9.12, 4.26, 5.98], [10.19, 9.67, 8.46], [9.65, 2.93, 3.47], [5.31, 4.52, 2.0], [4.6, 6.12, 10.93], [4.34, 3.22, 6.54], [5.22, 7.78, 5.05], [10.08, 8.37, 1.93], [4.25, 8.84, 9.89], [3.3, 3.01, 3.73], [0.81, 4.12, 2.05]]}}, "density": {"method": "The volume that VASP's r²SCAN+rVV10 gave after the learned potential's quench.", "known_error": "It was 4% from the measured density (root mean square) in 45 oxide glasses and dense films.", "g_per_cm3": 4.34}, "thermal_conductivity": {"method": "Calculated by the harmonic theory of Allen and Feldman, in r²SCAN+rVV10 without spin, by our plane-wave PAW DFT code. That relaxed the cell's atoms again at its volume, to 0.003 eV/Å, and found its force constants by perturbation theory, at 500 eV and Γ. They were interpolated to 4×4×4 wavevectors, with the long-ranged forces of the Born charges. A mode's diffusivity sums its couplings to the others by the heat flux, and we gave that sum's delta function a Gaussian's standard deviation of 1.4 meV, which is four spacings of the lower half of the modes. The modes have Bose–Einstein statistics, and the structure is frozen at every temperature. Anharmonicity, the long free paths of sound waves, any electrons' heat and a film's interfaces are left out.", "known_error": "It usually reads low, and it failed its check on films. For about 55 bulk oxide glasses at room temperature, it gave a median 0.8 of the measured value, and 0.65 to 1.1 for eight in ten. About a quarter of those were measured as diffusivities, which we multiplied by our own heat capacities. For 19 oxide and nitride films the median was 0.8 too, but that range was 0.5 to 1.6, and it predicted the changes between one laboratory's films no better than assuming none. In–Zn and In–Ga–Zn oxides read 0.45 to 0.75, and no oxide of Hf or Zr could be checked. Other temperatures are nearly unchecked, and the cold values can be much lower still, as Si₃N₄'s was at 100 K.", "at_300_k_w_per_m_k": 0.724, "along_x_y_and_z_at_300_k_w_per_m_k": [0.682, 0.704, 0.787], "by_temperature_w_per_m_k": {"100 K": 0.33, "150 K": 0.475, "200 K": 0.584, "250 K": 0.664, "300 K": 0.724, "400 K": 0.805, "500 K": 0.854, "600 K": 0.886}}, "dielectric_response": {"method": "Perturbation theory in r²SCAN+rVV10 by our DFT code, on a shifted 2×2×2 mesh, with the ions' part from the harmonic modes at Γ. One soft mode can dominate that part in a cell.", "known_error": "These weren't themselves checked against measurements. In 356 oxide cells both constants were a median 2% above those of a method in VASP, whose static constant erred by about 25% against measured oxides. That one was 1.6 to 1.8 times too high for five of nine films with much La or Zr, and only 0.4 to 0.6 of the four highest measured constants, those of Nb₂O₅, SrTa₂O₆, LaLuO₃ and a bismuth borate.", "electronic_dielectric_constant": 4.07, "static_dielectric_constant": 14.8, "mean_born_charges_e": {"La": 4.02, "N": -2.58, "O": -2.19, "Si": 3.2}}, "run_times": ["r²SCAN+rVV10 relaxation, perturbation theory with a field and Allen–Feldman sums in our DFT code (105 atoms): 577 s on 16 vCPUs (AMD EPYC)."]}